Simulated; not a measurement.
{"formula": "Ba2Bi3", "space_group": "Immm", "property": "shifts of the vibrations at Γ with pressure", "method": {"name": "harmonic modes at Γ, from force constants by displacements in r²SCAN+rVV10, in cells with 2% less and more volume, with the shape and atoms relaxed", "program": "The DFT code, with our own scripts for the modes and their slopes", "known_error": "In our only test on a metal, Sb, the slope was nearly twice the measured one, while in 14 insulators without moments, half of 62 measured slopes, all under 10 cm⁻¹ per GPa, were met within 0.4."}, "notes": ["A Grüneisen parameter is −d ln ν/d ln V, and a slope is that times the frequency over the bulk modulus, both at zero pressure and 0 K.", "Under 50 cm⁻¹ neither a Grüneisen parameter nor a slope counts as a value, since a small error in the forces can change them much.", "In our tests, two codes' Grüneisen parameters differed by up to 0.15 for lines above 170 cm⁻¹, and mostly by up to 0.4 for those from 90 to 150, and none under 90 was compared. For a line near 90 cm⁻¹ that pressure softens fast, they were −5.9 and −4.4.", "In our tests on 20 non-magnetic metals in r²SCAN, 1.5 times the k-points along each axis changed the highest line's Grüneisen parameter by 3% or less in 18, and by 10 and 14% in the other two.", "The k-points can move a metal's low modes far: in our tests a denser mesh raised one by half in one metal, and made a large imaginary one real in another.", "The vibrations are calculated without spin–orbit coupling, which can shift them with such heavy atoms."], "caution": "Some of these results are doubtful; see the notes after them.", "structure": {"cell": {"a": 4.79, "b": 7.908, "c": 10.165}, "sites": [["Ba", "4i", 0, 0, 0.2766], ["Bi", "2b", 0, 0.5, 0.5], ["Bi", "4g", 0, 0.2955, 0]], "relaxed_in": "r²SCAN+rVV10", "starting_structure": "a measured one from the Crystallography Open Database"}, "values": {"highest_mode_slope_cm-1_per_GPa": 6.2, "highest_mode_gruneisen_parameter": 2.1, "least_gruneisen_parameter_of_modes_from_50_cm-1": 1.1, "modes": [{"frequency_cm-1": 40, "symmetry": "B3g", "allowed_in": "Raman", "gruneisen_parameter": null, "slope_cm-1_per_GPa": null, "kinetic_energy_and_motion": "Bi 65%, Ba 35%"}, {"frequency_cm-1": 53, "symmetry": "B2u", "allowed_in": "infrared", "gruneisen_parameter": 2.0, "slope_cm-1_per_GPa": 2.9, "kinetic_energy_and_motion": "Ba 52%, Bi 48%"}, {"frequency_cm-1": 57, "symmetry": "B1g", "allowed_in": "Raman", "gruneisen_parameter": 1.9, "slope_cm-1_per_GPa": 2.9, "kinetic_energy_and_motion": "Bi 100%; stretches Bi–Bi"}, {"frequency_cm-1": 66, "symmetry": "B1u", "allowed_in": "infrared", "gruneisen_parameter": 1.1, "slope_cm-1_per_GPa": 1.9, "kinetic_energy_and_motion": "Bi 99%"}, {"frequency_cm-1": 71, "symmetry": "Ag", "allowed_in": "Raman", "gruneisen_parameter": 1.8, "slope_cm-1_per_GPa": 3.5, "kinetic_energy_and_motion": "Ba 53%, Bi 47%; stretches Bi–Bi"}, {"frequency_cm-1": 71, "symmetry": "B3u", "allowed_in": "infrared", "gruneisen_parameter": 2.8, "slope_cm-1_per_GPa": 5.5, "kinetic_energy_and_motion": "Bi 100%; stretches Bi–Bi"}, {"frequency_cm-1": 73, "symmetry": "B2g", "allowed_in": "Raman", "gruneisen_parameter": 2.0, "slope_cm-1_per_GPa": 3.9, "kinetic_energy_and_motion": "Ba 100%"}, {"frequency_cm-1": 78, "symmetry": "B2u", "allowed_in": "infrared", "gruneisen_parameter": 2.4, "slope_cm-1_per_GPa": 5.0, "kinetic_energy_and_motion": "Bi 83%, Ba 17%; stretches Bi–Bi"}, {"frequency_cm-1": 80, "symmetry": "B3u", "allowed_in": "infrared", "gruneisen_parameter": 2.1, "slope_cm-1_per_GPa": 4.5, "kinetic_energy_and_motion": "Ba 69%, Bi 31%"}, {"frequency_cm-1": 91, "symmetry": "B3g", "allowed_in": "Raman", "gruneisen_parameter": 2.0, "slope_cm-1_per_GPa": 5.0, "kinetic_energy_and_motion": "Ba 65%, Bi 35%"}, {"frequency_cm-1": 107, "symmetry": "B1u", "allowed_in": "infrared", "gruneisen_parameter": 1.9, "slope_cm-1_per_GPa": 5.5, "kinetic_energy_and_motion": "Ba 69%, Bi 31%"}, {"frequency_cm-1": 110, "symmetry": "Ag", "allowed_in": "Raman", "gruneisen_parameter": 2.1, "slope_cm-1_per_GPa": 6.2, "kinetic_energy_and_motion": "Bi 53%, Ba 47%; stretches Bi–Bi"}], "bulk_modulus_GPa": 37, "percent_change_of_axes_for_1_percent_of_volume": {"a": 0.33, "b": 0.32, "c": 0.35}}, "ground_state": {"method": "r²SCAN+rVV10", "program": "dft", "energy_above_hull_meV_per_atom": 0, "magnetic_order": "none"}, "notes_on_the_results": {"notes": ["If it's really a metal, free electrons largely hide the infrared lines.", "A separate calculation of its harmonic spectrum, by frozen waves, found no imaginary mode at its own wavevectors.", "The remaining notes are on the crystal's structure and ground state.", "Learned potentials relaxed some other structures of this formula and put them higher, and DFT didn't calculate them, so one may still be lower."]}, "run_times": {"this_property": ["r²SCAN+rVV10 relaxation in a fixed cell, 6 runs (5 atoms, 540 k-points): from 10 s (2 steps) to 14 s (3 steps) on 16 vCPUs (AMD EPYC), summing to 71 s.", "r²SCAN+rVV10 finite-difference Γ-point phonons with their ground state, 3 runs (5 atoms, 540 k-points): 2.8 to 3.1 min each on 16 vCPUs (AMD EPYC), summing to 8.8 min.", "Together these used 2.6 vCPU-hours."]}}